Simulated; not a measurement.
{"formula": "Cu8Ga3", "space_group": "C2/m", "property": "electric field gradients and quadrupole couplings", "method": {"name": "r²SCAN", "program": "dft", "known_error": "In our tests on 74 crystals, 83 quadrupole couplings of various elements lay typically 10% from the measured ones, and within 25% four times in five, though small ones can be far off."}, "notes": ["The gradients are for atoms at rest. Vzz is the tensor's principal value of largest size. A coupling is the size of eQVzz/h, for the isotope's tabulated quadrupole moment Q (Stone, IAEA, INDC(NDS)-0833, 2021). A site's number counts its element's sites in the structure's order."], "caution": "Some of these results are doubtful; see the notes after them.", "values": {"sites": {"Cu1": {"Vzz_1e21_V_per_m2": 1.27, "asymmetry": 0.18, "Vzz_axis": "at 46° to its shortest bond (to Ga)", "isotope": "63Cu", "quadrupole_coupling_size_MHz": 6.75, "highest_NQR_line_MHz": 3.39}, "Cu2": {"Vzz_1e21_V_per_m2": 1.29, "asymmetry": 0.01, "Vzz_axis": "at 47° to its shortest bond (to Ga)", "isotope": "63Cu", "quadrupole_coupling_size_MHz": 6.88, "highest_NQR_line_MHz": 3.44}, "Cu3": {"Vzz_1e21_V_per_m2": 0.69, "asymmetry": 0.9, "Vzz_axis": "along b", "isotope": "63Cu", "quadrupole_coupling_size_MHz": 3.68, "highest_NQR_line_MHz": 2.08}, "Cu4": {"Vzz_1e21_V_per_m2": -2.45, "asymmetry": 0.04, "Vzz_axis": "at 88° to its shortest bond (to Ga)", "isotope": "63Cu", "quadrupole_coupling_size_MHz": 13.0, "highest_NQR_line_MHz": 6.51}, "Ga1": {"Vzz_1e21_V_per_m2": 0.51, "asymmetry": 0.69, "isotope": "69Ga", "quadrupole_coupling_size_MHz": 2.11, "highest_NQR_line_MHz": 1.14}, "Ga2": {"Vzz_1e21_V_per_m2": 1.64, "asymmetry": 0.27, "isotope": "69Ga", "quadrupole_coupling_size_MHz": 6.78, "highest_NQR_line_MHz": 3.43}}}, "structure": {"cell": {"a": 8.184, "b": 3.643, "c": 9.334, "beta": 104.82}, "sites": [["Cu", "4i", 0.179, 0, 0.2719], ["Cu", "4i", 0.2753, 0, 0.9116], ["Cu", "4i", 0.3659, 0, 0.5469], ["Cu", "4i", 0.4535, 0, 0.1821], ["Ga", "2a", 0, 0, 0], ["Ga", "4i", 0.0992, 0, 0.6421]], "relaxed_in": "r²SCAN", "starting_structure": "a calculated one from the Alexandria database"}, "ground_state": {"method": "r²SCAN", "program": "dft", "energy_above_hull_meV_per_atom": 14, "magnetic_order": "none"}, "notes_on_the_results": {"notes": ["At Cu1, a coarser mesh of k-points changes the gradient by 5%.", "At Cu2, a coarser mesh of k-points changes the gradient by 9%.", "At Cu3, a coarser mesh of k-points changes the gradient by 14%.", "At Cu4, a coarser mesh of k-points changes the gradient by 5%.", "By Löwdin's projections, Cu1's d orbitals hold 9.75 electrons, and dxy + dx²−y² − (dxz + dyz)/2 − dz² is +0.02, with z along the axis of Vzz; Cu2's d orbitals hold 9.75 electrons, and dxy + dx²−y² − (dxz + dyz)/2 − dz² is +0.02, with z along the axis of Vzz; Cu4's d orbitals hold 9.75 electrons, and dxy + dx²−y² − (dxz + dyz)/2 − dz² is −0.04, with z along the axis of Vzz. These counts move charge from anions to cations, so they compare only between sites with like neighbours, and to about 0.03 electron. A positive imbalance makes Vzz more positive, but uneven p orbitals, which aren't counted, often outweigh it.", "At Ga1 and Ga2, a coarser mesh of k-points may change the gradient by up to a quarter, or by 0.04 × 10²¹ V/m² where it is small.", "Where the asymmetry is near 1, Vzz's sign and axis say little."]}, "run_times": {"this_property": ["r²SCAN single point with electric field gradients, 2 runs (11 atoms): 18 s (768 k-points) and 44 s (1,620 k-points) on 16 vCPUs (AMD EPYC).", "r²SCAN single point (11 atoms, 784 k-points): 33 s on 16 vCPUs (AMD EPYC).", "Together these used 25 vCPU-minutes."]}}